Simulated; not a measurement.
{"material": "Sb(0001) on CeO₂(111) (fluorite structure)", "family": "metal films on oxides and halides", "design": {"metal": "Sb(0001)", "substrate": "CeO2(111)"}, "interface": "Sb(0001) on CeO₂(111) (fluorite structure)", "metal_structure": "α-arsenic", "model": "A clean film on a clean face, at 0 K. It is strained to a common cell with at least six of its atoms to a layer, and never to a smaller one or a multiple of that, even where the two lattices match, so it usually meets the face at many different sites. The work of adhesion is the work to part them, or twice the metal's surface energy if that is less. The contact angle follows from it by the Young–Dupré equation.", "method": "r²SCAN+rVV10 with PAW at 450 eV, in the DFT code. The learned potential PET-MAD searched for the face's reconstruction and the film's placing, and DFT relaxed the lowest that it found, with the ceramic's lower half held and the film's outer layers rigid. There is no dipole correction. Each material's crystal and surface energy, and an insulator's band edges, were calculated once beforehand, and aren't among this design's timed runs.", "check_against_measurements": {"summary": "The work of adhesion was compared with published wetting, mostly read at second hand (Harding 1970, Ogino 1973, Li 1992, Gladkikh 2015, and others). Nearly all is of liquid drops, whose works were divided by 0.78, the median ratio of the liquids' measured tensions to the calculated surface energies. On 46 pairs, changes were 0.73 J/m² off, against 0.84 for predicting none, but changes of substrate alone were no better than predicting none, and Fe, Co and Ni on silica came out about 1 J/m² too low. So the least change is supported only for a change of metal. A single contact angle, fitted to all pairs, does better, at 0.60. Pairs that reacted in the laboratory were left out, though some are allowed here, such as Ti on MgO. The angle was not scored, and the height and the barrier are unchecked. Three pairs that were found later, on Y₂O₃ and BaTiO₃, were missed by 0.4 to 0.6 J/m², and leave those figures nearly as they are. Only 16 of the listed crystals were compared, so the rest are unchecked, as are films of Sb, Bi and compounds.", "properties": {"work of adhesion": {"bar": "missed, with an error in a change of 0.73 J/m² where at most 0.45 was allowed, and 73% of signs right where 80% were needed", "least_change_taken_as_resolved": "0.8 J/m²"}}, "failed": {"a work of adhesion's change between two substrates": "an error in a change of 0.68 J/m², against a bar of 0.45 and 0.60 for predicting no change"}}, "warnings": ["A barrier below about 1 eV may be no barrier at all, since r²SCAN's Fermi level stops near its own conduction edge, which lies up to 0.8 eV below HSE06's.", "There is no Hubbard U, and no spin unless the metal is a magnet, so electrons that pass to the oxide's cations are poorly described."], "work_of_adhesion_J_per_m2": 0.33, "work_to_part_J_per_m2": 0.33, "work_to_part_before_sides_relax_J_per_m2": 0.5, "work_to_part_by_PET_MAD_J_per_m2": 0.27, "given_back_as_sides_relax_J_per_m2": {"film": 0.03, "ceramic": 0.14}, "contact_angle_degrees": 84, "metal_surface_energy_J_per_m2": 0.3, "ceramic_surface_energy_mean_of_both_faces_J_per_m2": 1.06, "first_layer_above_highest_ceramic_atom_angstrom": 2.27, "first_layer_to_nearest_ceramic_atom": {"Sb–O": {"least_angstrom": 2.04, "mean_angstrom": 2.98, "film_atoms": 7, "film_atoms_near_the_least": 1, "near_means_within_angstrom": 0.35}, "Sb–Ce": {"least_angstrom": 3.57, "mean_angstrom": 3.76, "film_atoms": 7, "film_atoms_near_the_least": 6, "near_means_within_angstrom": 0.35}}, "in_the_top_angstrom_of_a_cell_of_the_bare_face": "1 O and 1 Ce", "area_angstrom2": 114.5, "film_principal_strains": [0.0043, 0.0043], "angle_as_laid_between_film_shortest_in_plane_bond_and_face_shortest_repeat_degrees": 19.1, "k_mesh": [3, 3, 1], "electron_barrier_with_HSE06_edges_eV": 0.93, "ceramic_HSE06_gap_on_its_mesh_eV": 3.7, "barrier_range_over_the_middle_atoms_eV": 0.17, "barrier_definition": "The bulk's HSE06 conduction edge, lined up on the electrostatic potential at the slab's middle atoms, less the slab's r²SCAN+rVV10 Fermi level. The range is the span of those atoms' line-ups. That span is between single sites of a thin, relaxed slab, and isn't the mean's error. In 173 test designs the innermost atoms alone moved the mean by at most about 0.25 eV.", "bulk_HSE06_and_r2SCAN_edges_seconds_on_16_CPUs": 5, "crystals": ["Sb is indexed in R-3m, with a = 4.328 Å, c = 11.344 Å, as DFT relaxed it. It started from the Crystallography Open Database's entry 9009655, which PET-MAD relaxed first."], "structure_relaxed_by_PET_MAD": {"cell_angstrom": [[5.75, 9.959, 0.0], [-11.5, 0.0, 0.0], [0.0, 0.0, 30.659]], "elements": ["O", "O", "O", "O", "O", "O", "O", "O", "O", "Ce", "Ce", "Ce", "Ce", "Ce", "Ce", "Ce", "Ce", "Ce", "O", "O", "O", "O", "O", "O", "O", "O", "O", "O", "O", "O", "O", "O", "O", "O", "O", "O", "Ce", "Ce", "Ce", "Ce", "Ce", "Ce", "Ce", "Ce", "Ce", "O", "O", "O", "O", "O", "O", "O", "O", "O", "O", "O", "O", "O", "O", "O", "O", "O", "O", "Ce", "Ce", "Ce", "Ce", "Ce", "Ce", "Ce", "Ce", "Ce", "O", "O", "O", "O", "O", "O", "O", "O", "O", "Sb", "Sb", "Sb", "Sb", "Sb", "Sb", "Sb", "Sb", "Sb", "Sb", "Sb", "Sb", "Sb", "Sb", "Sb", "Sb", "Sb", "Sb", "Sb", "Sb", "Sb", "Sb", "Sb", "Sb", "Sb", "Sb", "Sb", "Sb", "Sb", "Sb", "Sb", "Sb", "Sb", "Sb", "Sb", "Sb", "Sb", "Sb", "Sb", "Sb", "Sb", "Sb"], "positions_angstrom": [[-3.835, 2.213, 5.5], [-1.918, 5.532, 5.5], [-0.001, 8.852, 5.5], [-0.001, 2.213, 5.5], [1.915, 5.532, 5.5], [3.832, 8.852, 5.5], [-7.668, 2.213, 5.5], [-5.751, 5.532, 5.5], [-3.835, 8.852, 5.5], [-5.751, 1.107, 6.263], [-3.835, 4.426, 6.263], [-1.918, 7.746, 6.263], [-1.918, 1.107, 6.263], [-0.002, 4.426, 6.263], [1.915, 7.746, 6.263], [-9.585, 1.107, 6.263], [-7.668, 4.426, 6.263], [-5.751, 7.746, 6.263], [-1.918, 9.959, 7.05], [-5.751, 3.319, 7.05], [-3.834, 6.639, 7.05], [1.915, 9.959, 7.05], [-1.918, 3.319, 7.05], [-0.001, 6.639, 7.05], [5.749, 9.959, 7.05], [1.915, 3.319, 7.05], [3.832, 6.639, 7.05], [-5.751, 1.106, 8.576], [-3.834, 4.426, 8.576], [-1.918, 7.745, 8.576], [-1.918, 1.106, 8.576], [-0.001, 4.426, 8.576], [1.915, 7.745, 8.576], [-9.584, 1.106, 8.576], [-7.668, 4.426, 8.576], [-5.751, 7.745, 8.576], [-7.666, 0.0, 9.373], [-5.75, 3.32, 9.373], [-3.833, 6.639, 9.373], [-3.833, 0.0, 9.373], [-1.917, 3.32, 9.373], [0.0, 6.639, 9.373], [0.0, 0.0, 9.373], [1.917, 3.32, 9.373], [3.833, 6.639, 9.373], [-3.802, 2.22, 10.171], [-1.926, 5.531, 10.189], [-0.008, 8.823, 10.171], [0.011, 2.207, 10.187], [1.919, 5.546, 10.19], [3.806, 8.874, 10.203], [-7.688, 2.235, 10.172], [-5.754, 5.501, 10.203], [-3.8, 8.867, 10.203], [-1.833, 10.029, 11.78], [-5.732, 3.217, 11.774], [-3.849, 6.641, 11.727], [1.812, 9.996, 11.779], [-1.901, 3.308, 11.714], [-0.02, 6.636, 11.718], [5.757, 9.95, 11.726], [1.922, 3.344, 11.718], [3.838, 6.654, 11.73], [-3.743, 2.25, 12.492], [-1.916, 5.53, 12.516], [-0.014, 8.757, 12.492], [0.004, 2.223, 12.514], [1.911, 5.537, 12.518], [3.832, 8.846, 12.518], [-7.738, 2.278, 12.494], [-5.738, 5.542, 12.517], [-3.842, 8.864, 12.516], [-5.746, 1.131, 13.862], [-3.771, 4.406, 13.29], [-1.938, 7.766, 13.283], [-1.928, 1.086, 13.282], [-0.003, 4.429, 13.279], [1.864, 7.705, 13.296], [-9.599, 1.176, 13.29], [-7.639, 4.431, 13.285], [-5.752, 7.751, 13.314], [-8.165, 8.276, 15.946], [-7.274, 12.571, 15.959], [-11.482, 11.11, 15.849], [-15.622, 9.653, 15.936], [-6.605, 16.693, 15.957], [-10.694, 15.429, 15.954], [-3.371, 14.067, 15.945], [-10.66, 8.649, 17.362], [-9.777, 13.078, 17.365], [-14.033, 11.633, 17.324], [-6.558, 10.17, 17.466], [-9.032, 17.287, 17.474], [-1.642, 15.868, 17.466], [-5.745, 14.439, 17.574], [-5.746, 7.809, 19.868], [-4.924, 12.077, 19.868], [-9.031, 10.654, 19.868], [-13.138, 9.231, 19.868], [-4.103, 16.345, 19.868], [-8.21, 14.922, 19.868], [-12.317, 13.5, 19.868], [-8.21, 8.283, 21.378], [-7.388, 12.551, 21.378], [-11.496, 11.128, 21.378], [-15.602, 9.706, 21.378], [-6.567, 16.819, 21.378], [-10.674, 15.396, 21.378], [-3.281, 13.974, 21.378], [-10.674, 8.757, 23.649], [-9.853, 13.025, 23.649], [-13.96, 11.603, 23.649], [-6.567, 10.18, 23.649], [-9.031, 17.294, 23.649], [-1.639, 15.871, 23.649], [-5.746, 14.448, 23.649], [-5.746, 7.809, 25.159], [-4.924, 12.077, 25.159], [-9.031, 10.654, 25.159], [-13.138, 9.231, 25.159], [-4.103, 16.345, 25.159], [-8.21, 14.922, 25.159], [-12.317, 13.5, 25.159]]}, "structure_relaxed_by_DFT": {"cell_angstrom": [[5.75, 9.959, 0.0], [-11.5, 0.0, 0.0], [0.0, 0.0, 30.659]], "elements": ["O", "O", "O", "O", "O", "O", "O", "O", "O", "Ce", "Ce", "Ce", "Ce", "Ce", "Ce", "Ce", "Ce", "Ce", "O", "O", "O", "O", "O", "O", "O", "O", "O", "O", "O", "O", "O", "O", "O", "O", "O", "O", "Ce", "Ce", "Ce", "Ce", "Ce", "Ce", "Ce", "Ce", "Ce", "O", "O", "O", "O", "O", "O", "O", "O", "O", "O", "O", "O", "O", "O", "O", "O", "O", "O", "Ce", "Ce", "Ce", "Ce", "Ce", "Ce", "Ce", "Ce", "Ce", "O", "O", "O", "O", "O", "O", "O", "O", "O", "Sb", "Sb", "Sb", "Sb", "Sb", "Sb", "Sb", "Sb", "Sb", "Sb", "Sb", "Sb", "Sb", "Sb", "Sb", "Sb", "Sb", "Sb", "Sb", "Sb", "Sb", "Sb", "Sb", "Sb", "Sb", "Sb", "Sb", "Sb", "Sb", "Sb", "Sb", "Sb", "Sb", "Sb", "Sb", "Sb", "Sb", "Sb", "Sb", "Sb", "Sb", "Sb"], "positions_angstrom": [[-3.835, 2.213, 5.5], [-1.918, 5.532, 5.5], [-0.001, 8.852, 5.5], [-0.001, 2.213, 5.5], [1.915, 5.532, 5.5], [3.832, 8.852, 5.5], [-7.668, 2.213, 5.5], [-5.751, 5.532, 5.5], [-3.835, 8.852, 5.5], [-5.751, 1.107, 6.263], [-3.835, 4.426, 6.263], [-1.918, 7.746, 6.263], [-1.918, 1.107, 6.263], [-0.002, 4.426, 6.263], [1.915, 7.746, 6.263], [-9.585, 1.107, 6.263], [-7.668, 4.426, 6.263], [-5.751, 7.746, 6.263], [-1.918, 9.959, 7.05], [-5.751, 3.319, 7.05], [-3.834, 6.639, 7.05], [1.915, 9.959, 7.05], [-1.918, 3.319, 7.05], [-0.001, 6.639, 7.05], [5.749, 9.959, 7.05], [1.915, 3.319, 7.05], [3.832, 6.639, 7.05], [-5.751, 1.106, 8.576], [-3.834, 4.426, 8.576], [-1.918, 7.745, 8.576], [-1.918, 1.106, 8.576], [-0.001, 4.426, 8.576], [1.915, 7.745, 8.576], [-9.584, 1.106, 8.576], [-7.668, 4.426, 8.576], [-5.751, 7.745, 8.576], [-7.666, 0.0, 9.373], [-5.75, 3.32, 9.373], [-3.833, 6.639, 9.373], [-3.833, 0.0, 9.373], [-1.917, 3.32, 9.373], [0.0, 6.639, 9.373], [0.0, 0.0, 9.373], [1.917, 3.32, 9.373], [3.833, 6.639, 9.373], [-3.812, 2.22, 10.175], [-1.924, 5.528, 10.185], [-0.004, 8.831, 10.176], [0.008, 2.21, 10.185], [1.914, 5.542, 10.185], [3.815, 8.868, 10.2], [-7.684, 2.228, 10.174], [-5.755, 5.51, 10.199], [-3.812, 8.86, 10.199], [-1.842, 10.018, 11.75], [-5.737, 3.223, 11.75], [-3.839, 6.63, 11.721], [1.828, 9.998, 11.754], [-1.9, 3.307, 11.711], [-0.022, 6.634, 11.713], [5.76, 9.96, 11.721], [1.921, 3.344, 11.71], [3.827, 6.648, 11.721], [-3.764, 2.244, 12.472], [-1.915, 5.525, 12.486], [-0.009, 8.783, 12.475], [0.006, 2.221, 12.487], [1.907, 5.537, 12.487], [3.837, 8.849, 12.498], [-7.723, 2.258, 12.467], [-5.748, 5.54, 12.498], [-3.84, 8.854, 12.497], [-5.762, 1.098, 13.692], [-3.781, 4.387, 13.273], [-1.947, 7.782, 13.27], [-1.931, 1.072, 13.271], [-0.0, 4.429, 13.259], [1.857, 7.72, 13.274], [-9.576, 1.177, 13.271], [-7.622, 4.431, 13.27], [-5.752, 7.748, 13.275], [-8.153, 8.258, 15.988], [-7.286, 12.594, 16.01], [-11.486, 11.115, 15.733], [-15.651, 9.652, 15.989], [-6.572, 16.692, 16.003], [-10.674, 15.444, 15.992], [-3.372, 14.029, 15.999], [-10.658, 8.678, 17.369], [-9.788, 13.08, 17.394], [-14.025, 11.608, 17.362], [-6.584, 10.178, 17.522], [-9.012, 17.296, 17.521], [-1.631, 15.846, 17.513], [-5.737, 14.438, 17.631], [-5.743, 7.801, 19.79], [-4.922, 12.069, 19.79], [-9.028, 10.647, 19.79], [-13.136, 9.224, 19.79], [-4.1, 16.337, 19.79], [-8.207, 14.915, 19.79], [-12.314, 13.492, 19.79], [-8.207, 8.275, 21.3], [-7.386, 12.544, 21.3], [-11.493, 11.121, 21.3], [-15.6, 9.698, 21.3], [-6.564, 16.812, 21.3], [-10.671, 15.389, 21.3], [-3.279, 13.966, 21.3], [-10.671, 8.75, 23.571], [-9.85, 13.018, 23.571], [-13.957, 11.595, 23.571], [-6.564, 10.172, 23.571], [-9.028, 17.286, 23.571], [-1.636, 15.863, 23.571], [-5.743, 14.44, 23.571], [-5.743, 7.801, 25.082], [-4.922, 12.069, 25.082], [-9.028, 10.647, 25.082], [-13.136, 9.224, 25.082], [-4.1, 16.337, 25.082], [-8.207, 14.915, 25.082], [-12.314, 13.492, 25.082]]}, "notes_on_the_results": {"warnings": ["The ceramic's top, from which the height is taken, is at its highest O, and 0.45 Å above the bare face's. Of the atoms in its outer 1 Å, 1 of 9 O has risen by 0.45 Å. The rest have kept their heights within 0.1 Å."]}, "run_times": ["search of a film's placings with PET-MAD (123 atoms): 83 s on 16 vCPUs (Intel Xeon).", "r²SCAN+rVV10 relaxation of a slab, 3 runs (81 to 123 atoms): 657 to 3,520 s each on 16 vCPUs (AMD EPYC, Intel Xeon).", "r²SCAN+rVV10 relaxation of a slab, 2 runs (42 atoms): 57 to 144 s each on 16 vCPUs (AMD EPYC, Intel Xeon).", "r²SCAN+rVV10 levels of a slab (123 atoms): 1,808 s on 16 vCPUs (Intel Xeon)."]}